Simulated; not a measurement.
{"series": "on α-cristobalite SiO₂(101) with 4.9 single silanols per nm²: first MCl₃ binds at O–H and loses Cl as HCl; and in this step the grafted group loses Cl as HCl to another O–H", "what_changes": "the central atom M", "about": "These values are gathered from the members' own records, and the series may have further members that aren't given here. A pair of members is compared in the methods that have both. The methods disagree on it if two put it in opposite orders, each by more than any stated margin, and it's otherwise too close to tell if one is within that margin. Signs are counted likewise. A percentage is null where the mean size is within the margin. Agreement between methods doesn't show that they're right.", "quantities": [{"quantity": "the barrier from the lowest earlier minimum on the surface to the saddle, in eV", "methods_and_checks": ["Plane-wave PAW DFT on slabs in the DFT code, with no zero-point terms. A learned potential proposed the structures, r²SCAN+rVV10 converged them, and any other method is a single point on those. This sort of step missed our check against measurements. Against 4 measured apparent activation energies, of silanes with silica's OH and of water with Al–CH₃, with zero-point terms added, r²SCAN+rVV10 was off by 0.27 eV on average (31% of their mean size), and too low in 2. On the same structures the error was 0.26 eV (30%) in HSE06-D3(BJ), 0.28 eV (33%) in rev-vdW-DF2, 0.48 eV (56%) in RPBE. Of 5 differences over 0.3 eV between those cases, r²SCAN+rVV10 had the right sign in 3, and was off by 0.45 eV (55%) on average. One reference was measured in supercritical CO₂, and one is our slope through two measured rates. No barrier of a metal precursor, or on a nitride, was checked. As a rough test of energies, one molecule's ligand exchanges in r²SCAN+rVV10 released this share of a whole cycle's measured heat, which includes the film's condensation: 72% for Al₂O₃. RPBE has no dispersion term, so can put a state that dispersion binds, as it does a large adsorbed molecule, far too high. The methods' agreement is therefore also counted without it. A value “on a cluster” is a hybrid's on the slab, corrected to the named method on a cluster that is cut from it, and so isn't independent of that hybrid's."], "members": [{"member": "Al", "note": "Its own record lists a doubt.", "r²SCAN+rVV10": 1.29, "CCSD(T) on a cluster": 1.32, "HSE06-D3(BJ)": 1.3, "rev-vdW-DF2": 1.17, "RPBE": 1.09, "ωB97M-V": 1.32}, {"member": "B", "r²SCAN+rVV10": 0.79, "CCSD(T) on a cluster": 0.92, "HSE06-D3(BJ)": 0.85, "rev-vdW-DF2": 0.74, "RPBE": 1.11, "ωB97M-V": 0.88}], "agreement": {"margin": 0.03, "all methods but CCSD(T) on a cluster and RPBE": {"on_each_member's_sign": {"agree": 2, "disagree": 0}, "on_each_pair's_order": {"agree": 1, "disagree": 0}}, "all methods": {"on_each_member's_sign": {"agree": 2, "disagree": 0}, "on_each_pair's_order": {"agree": 0, "disagree": 0, "too_close_to_tell": 1}}, "HSE06-D3(BJ) against r²SCAN+rVV10": {"on_each_member's_sign": {"agree": 2, "disagree": 0}, "on_each_pair's_order": {"agree": 1, "disagree": 0}, "mean_difference": 0.035, "mean_absolute_difference_as_percent_of_the_mean_size": 3.4, "mean_absolute_difference_in_changes_between_members_as_percent_of_their_mean_size": 10.0}, "rev-vdW-DF2 against r²SCAN+rVV10": {"on_each_member's_sign": {"agree": 2, "disagree": 0}, "on_each_pair's_order": {"agree": 1, "disagree": 0}, "mean_difference": -0.085, "mean_absolute_difference_as_percent_of_the_mean_size": 8.2, "mean_absolute_difference_in_changes_between_members_as_percent_of_their_mean_size": 14.0}, "ωB97M-V against r²SCAN+rVV10": {"on_each_member's_sign": {"agree": 2, "disagree": 0}, "on_each_pair's_order": {"agree": 1, "disagree": 0}, "mean_difference": 0.06, "mean_absolute_difference_as_percent_of_the_mean_size": 5.8, "mean_absolute_difference_in_changes_between_members_as_percent_of_their_mean_size": 12.0}, "CCSD(T) on a cluster against r²SCAN+rVV10": {"on_each_member's_sign": {"agree": 2, "disagree": 0}, "on_each_pair's_order": {"agree": 1, "disagree": 0}, "mean_difference": 0.08, "mean_absolute_difference_as_percent_of_the_mean_size": 7.7, "mean_absolute_difference_in_changes_between_members_as_percent_of_their_mean_size": 20.0}, "RPBE against r²SCAN+rVV10": {"on_each_member's_sign": {"agree": 2, "disagree": 0}, "on_each_pair's_order": {"agree": 0, "disagree": 0, "too_close_to_tell": 1}, "mean_difference": 0.06, "mean_absolute_difference_as_percent_of_the_mean_size": 25.0, "mean_absolute_difference_in_changes_between_members_as_percent_of_their_mean_size": 104.0}}}, {"quantity": "the largest rise on the whole way from the reactants to the products, any desorption included, in eV", "methods_and_checks": ["Plane-wave PAW DFT on slabs in the DFT code, with no zero-point terms. A learned potential proposed the structures, r²SCAN+rVV10 converged them, and any other method is a single point on those. This sort of step missed our check against measurements. Against 4 measured apparent activation energies, of silanes with silica's OH and of water with Al–CH₃, with zero-point terms added, r²SCAN+rVV10 was off by 0.27 eV on average (31% of their mean size), and too low in 2. On the same structures the error was 0.26 eV (30%) in HSE06-D3(BJ), 0.28 eV (33%) in rev-vdW-DF2, 0.48 eV (56%) in RPBE. Of 5 differences over 0.3 eV between those cases, r²SCAN+rVV10 had the right sign in 3, and was off by 0.45 eV (55%) on average. One reference was measured in supercritical CO₂, and one is our slope through two measured rates. No barrier of a metal precursor, or on a nitride, was checked. As a rough test of energies, one molecule's ligand exchanges in r²SCAN+rVV10 released this share of a whole cycle's measured heat, which includes the film's condensation: 72% for Al₂O₃. RPBE has no dispersion term, so can put a state that dispersion binds, as it does a large adsorbed molecule, far too high. The methods' agreement is therefore also counted without it. A value “on a cluster” is a hybrid's on the slab, corrected to the named method on a cluster that is cut from it, and so isn't independent of that hybrid's."], "members": [{"member": "Al", "note": "Its own record lists a doubt.", "r²SCAN+rVV10": 1.48, "CCSD(T) on a cluster": 1.38, "HSE06-D3(BJ)": 1.5, "rev-vdW-DF2": 1.36, "RPBE": 1.09, "ωB97M-V": 1.43}, {"member": "B", "r²SCAN+rVV10": 0.79, "CCSD(T) on a cluster": 0.92, "HSE06-D3(BJ)": 0.85, "rev-vdW-DF2": 0.74, "RPBE": 1.11, "ωB97M-V": 0.88}], "agreement": {"margin": 0.03, "all methods but CCSD(T) on a cluster and RPBE": {"on_each_member's_sign": {"agree": 2, "disagree": 0}, "on_each_pair's_order": {"agree": 1, "disagree": 0}}, "all methods": {"on_each_member's_sign": {"agree": 2, "disagree": 0}, "on_each_pair's_order": {"agree": 0, "disagree": 0, "too_close_to_tell": 1}}, "HSE06-D3(BJ) against r²SCAN+rVV10": {"on_each_member's_sign": {"agree": 2, "disagree": 0}, "on_each_pair's_order": {"agree": 1, "disagree": 0}, "mean_difference": 0.04, "mean_absolute_difference_as_percent_of_the_mean_size": 3.5, "mean_absolute_difference_in_changes_between_members_as_percent_of_their_mean_size": 5.8}, "rev-vdW-DF2 against r²SCAN+rVV10": {"on_each_member's_sign": {"agree": 2, "disagree": 0}, "on_each_pair's_order": {"agree": 1, "disagree": 0}, "mean_difference": -0.085, "mean_absolute_difference_as_percent_of_the_mean_size": 7.5, "mean_absolute_difference_in_changes_between_members_as_percent_of_their_mean_size": 10.1}, "ωB97M-V against r²SCAN+rVV10": {"on_each_member's_sign": {"agree": 2, "disagree": 0}, "on_each_pair's_order": {"agree": 1, "disagree": 0}, "mean_difference": 0.02, "mean_absolute_difference_as_percent_of_the_mean_size": 6.2, "mean_absolute_difference_in_changes_between_members_as_percent_of_their_mean_size": 20.3}, "CCSD(T) on a cluster against r²SCAN+rVV10": {"on_each_member's_sign": {"agree": 2, "disagree": 0}, "on_each_pair's_order": {"agree": 1, "disagree": 0}, "mean_difference": 0.015, "mean_absolute_difference_as_percent_of_the_mean_size": 10.1, "mean_absolute_difference_in_changes_between_members_as_percent_of_their_mean_size": 33.3}, "RPBE against r²SCAN+rVV10": {"on_each_member's_sign": {"agree": 2, "disagree": 0}, "on_each_pair's_order": {"agree": 0, "disagree": 0, "too_close_to_tell": 1}, "mean_difference": -0.035, "mean_absolute_difference_as_percent_of_the_mean_size": 31.3, "mean_absolute_difference_in_changes_between_members_as_percent_of_their_mean_size": 102.9}}}, {"quantity": "the reaction energy, in eV", "methods_and_checks": ["Plane-wave PAW DFT on slabs in the DFT code, with no zero-point terms. A learned potential proposed the structures, r²SCAN+rVV10 converged them, and any other method is a single point on those. This sort of step missed our check against measurements. Against 4 measured apparent activation energies, of silanes with silica's OH and of water with Al–CH₃, with zero-point terms added, r²SCAN+rVV10 was off by 0.27 eV on average (31% of their mean size), and too low in 2. On the same structures the error was 0.26 eV (30%) in HSE06-D3(BJ), 0.28 eV (33%) in rev-vdW-DF2, 0.48 eV (56%) in RPBE. Of 5 differences over 0.3 eV between those cases, r²SCAN+rVV10 had the right sign in 3, and was off by 0.45 eV (55%) on average. One reference was measured in supercritical CO₂, and one is our slope through two measured rates. No barrier of a metal precursor, or on a nitride, was checked. As a rough test of energies, one molecule's ligand exchanges in r²SCAN+rVV10 released this share of a whole cycle's measured heat, which includes the film's condensation: 72% for Al₂O₃. RPBE has no dispersion term, so can put a state that dispersion binds, as it does a large adsorbed molecule, far too high. The methods' agreement is therefore also counted without it. A value “on a cluster” is a hybrid's on the slab, corrected to the named method on a cluster that is cut from it, and so isn't independent of that hybrid's."], "members": [{"member": "Al", "note": "Its own record lists a doubt.", "r²SCAN+rVV10": 1.37, "HSE06-D3(BJ)": 1.41, "rev-vdW-DF2": 1.28, "RPBE": 1.04, "ωB97M-V": 1.32}, {"member": "B", "r²SCAN+rVV10": 0.52, "CCSD(T) on a cluster": 0.44, "HSE06-D3(BJ)": 0.53, "rev-vdW-DF2": 0.44, "RPBE": 0.19, "ωB97M-V": 0.46}], "agreement": {"margin": 0.03, "all methods but RPBE and CCSD(T) on a cluster": {"on_each_member's_sign": {"agree": 2, "disagree": 0}, "on_each_pair's_order": {"agree": 1, "disagree": 0}}, "all methods": {"on_each_member's_sign": {"agree": 2, "disagree": 0}, "on_each_pair's_order": {"agree": 1, "disagree": 0}}, "HSE06-D3(BJ) against r²SCAN+rVV10": {"on_each_member's_sign": {"agree": 2, "disagree": 0}, "on_each_pair's_order": {"agree": 1, "disagree": 0}, "mean_difference": 0.025, "mean_absolute_difference_as_percent_of_the_mean_size": 2.6, "mean_absolute_difference_in_changes_between_members_as_percent_of_their_mean_size": 3.5}, "rev-vdW-DF2 against r²SCAN+rVV10": {"on_each_member's_sign": {"agree": 2, "disagree": 0}, "on_each_pair's_order": {"agree": 1, "disagree": 0}, "mean_difference": -0.085, "mean_absolute_difference_as_percent_of_the_mean_size": 9.0, "mean_absolute_difference_in_changes_between_members_as_percent_of_their_mean_size": 1.2}, "ωB97M-V against r²SCAN+rVV10": {"on_each_member's_sign": {"agree": 2, "disagree": 0}, "on_each_pair's_order": {"agree": 1, "disagree": 0}, "mean_difference": -0.055, "mean_absolute_difference_as_percent_of_the_mean_size": 5.8, "mean_absolute_difference_in_changes_between_members_as_percent_of_their_mean_size": 1.2}, "RPBE against r²SCAN+rVV10": {"on_each_member's_sign": {"agree": 2, "disagree": 0}, "on_each_pair's_order": {"agree": 1, "disagree": 0}, "mean_difference": -0.33, "mean_absolute_difference_as_percent_of_the_mean_size": 34.9, "mean_absolute_difference_in_changes_between_members_as_percent_of_their_mean_size": 0.0}}}]}